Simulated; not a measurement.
{"formula": "Mg8NiIr2", "space_group": "C2/m", "property": "electric field gradients and quadrupole couplings", "method": {"name": "r²SCAN", "program": "our DFT code", "known_error": "These runs use's own PAW data, which differ from the ground state's."}, "notes": ["The gradients are for atoms at rest. Vzz is the tensor's principal value of largest size. A coupling is the size of eQVzz/h, for the isotope's tabulated quadrupole moment Q (Stone, IAEA, INDC(NDS)-0833, 2021). A site's number counts its element's sites in the structure's order.", "Spin–orbit coupling is left out, which can move the gradients at and beside Ir. In our tests it moved some heavy elements' by next to nothing, and Bi's in Bi₂Se₃ by over half."], "caution": "Some of these results are doubtful; see the notes after them.", "values": {"sites": {"Mg1": {"Vzz_1e21_V_per_m2": 1.67, "asymmetry": 0.36, "isotope": "25Mg", "quadrupole_coupling_size_MHz": 8.04, "highest_NQR_line_MHz": 2.35}, "Mg2": {"Vzz_1e21_V_per_m2": 0.54, "asymmetry": 0.32, "isotope": "25Mg", "quadrupole_coupling_size_MHz": 2.6, "highest_NQR_line_MHz": 0.764}, "Mg3": {"Vzz_1e21_V_per_m2": 0.35, "asymmetry": 0.65, "isotope": "25Mg", "quadrupole_coupling_size_MHz": 1.67, "highest_NQR_line_MHz": 0.469}, "Mg4": {"Vzz_1e21_V_per_m2": -1.37, "asymmetry": 0.04, "isotope": "25Mg", "quadrupole_coupling_size_MHz": 6.6, "highest_NQR_line_MHz": 1.98}, "Ni": {"Vzz_1e21_V_per_m2": 1.63, "asymmetry": 0.42, "isotope": "61Ni", "quadrupole_coupling_size_MHz": 6.4, "highest_NQR_line_MHz": 3.3}, "Ir": {"Vzz_1e21_V_per_m2": 4.99, "asymmetry": 0.87, "Vzz_axis": "at 67° to its shortest bond (to Mg)", "isotope": "191Ir", "quadrupole_coupling_size_MHz": 98.5, "highest_NQR_line_MHz": 55.1}}}, "structure": {"cell": {"a": 14.684, "b": 4.512, "c": 6.334, "beta": 114.04}, "sites": [["Mg", "4i", 0.1317, 0, 0.4194], ["Mg", "4i", 0.1569, 0, 0.902], ["Mg", "4i", 0.3229, 0, 0.7875], ["Mg", "4i", 0.4882, 0, 0.2633], ["Ni", "2a", 0, 0, 0], ["Ir", "4i", 0.3156, 0, 0.3309]], "relaxed_in": "r²SCAN", "starting_structure": "a calculated one from the Alexandria database"}, "ground_state": {"method": "r²SCAN", "program": "our DFT code", "energy_above_hull_meV_per_atom": 72, "magnetic_order": "none"}, "notes_on_the_results": {"notes": ["By Löwdin's projections in our DFT code, Ir's d orbitals hold 8.84 electrons, and dxy + dx²−y² − (dxz + dyz)/2 − dz² is +0.02, with z along the axis of Vzz. These counts move charge from anions to cations, so they compare only between sites with like neighbours, and to about 0.03 electron. A positive imbalance makes Vzz more positive, but uneven p orbitals, which aren't counted, often outweigh it.", "The gradient at Ir is less sure than the known error says.", "The gradient at Ni is less sure than the known error says. In our repeats of gradients over 0.3 × 10²¹ V/m² that passed our other checks, our DFT code's and VASP's sizes differed by over a quarter at 17 of 48 sites of Ni, against 4% of the sites of most other elements.", "At Mg1, Mg2, Mg3, Mg4 and Ni, a coarser mesh of k-points may change the gradient by up to a quarter, or by 0.04 × 10²¹ V/m² where it is small.", "Where the asymmetry is near 1, Vzz's sign and axis say little."]}, "run_times": {"this_property": ["Our DFT code, r²SCAN single point with electric field gradients (11 atoms, 1,024 k-points): 2.4 min on 4 vCPUs (Intel Xeon).", "Our DFT code, r²SCAN single point with electric field gradients on a coarser k-mesh as a check (11 atoms, 480 k-points): 34 s on 4 vCPUs (Intel Xeon).", "Our DFT code, r²SCAN single point (11 atoms, 480 k-points): 18 s on 16 vCPUs (AMD EPYC).", "Together these used 17 vCPU-minutes."]}}